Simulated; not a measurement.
{"formula": "CrPt9Al2", "space_group": "P4/mmm", "property": "magnetocrystalline anisotropy and orbital moments", "method": {"name": "r²SCAN with spin–orbit coupling, in the projected form, by second variation, summed by tetrahedra", "program": "dft", "known_error": "On 20 ferromagnetic metals in our tests, given their measured structures and orders, it had the measured easy direction for 16 and the anisotropy constant within a factor of two for 10, but another order can reverse its sign. r²SCAN has no unique form for spins that can tilt. On 60 random magnets with small cells, in the DFT code but with smearing, older PAW data and coarser k-meshes, the spin–orbit part in its multicollinear form, which we trust less, differed from the projected form's by a median of 21%, and had the other sign for 6. In the projected form, second variation came within 10% of self-consistent runs for 56 of the 58 of those that had both."}, "notes": ["In the calculated order, spins are parallel out to 11.01 Å, and opposed in 1/3 of the Cr–Cr pairs at 11.68 Å and in half at 12.31 Å. The real crystal's pattern can be another.", "With so heavy an element, second variation can be a third off a self-consistent result.", "The anisotropy is for 0 K, and includes the dipolar energy. We haven't tested the orbital moments against measurements.", "An element's sites are numbered as they come in the structure.", "The remaining notes are on the crystal's structure and ground state.", "r²SCAN puts the magnetic metals Cr, Fe and Co too low in energy beside many of their compounds, so one that has been made can seem unstable, most of all where that element is among its competing phases.", "A non-collinear magnetic order, of which none was calculated, may be lower.", "r²SCAN can give a metal moments that are too large, or that the real one lacks, and can choose the wrong order."], "structure": {"cell": {"a": 3.894, "c": 11.678}, "sites": [["Cr", "1a", 0, 0, 0], ["Pt", "1c", 0.5, 0.5, 0], ["Pt", "2e", 0, 0.5, 0.5], ["Pt", "2h", 0.5, 0.5, 0.3342], ["Pt", "4i", 0, 0.5, 0.1681], ["Al", "2g", 0, 0, 0.3339]], "relaxed_in": "r²SCAN", "starting_structure": "a calculated one from the Alexandria database"}, "values": {"anisotropy_constant_MJ_per_m3": 1.08, "anisotropy_energy_meV_per_magnetic_atom": 1.2, "easy_axis": "c", "direction_is_clear_of_the_k_point_error": true, "orbital_moments_μB": {"spins along c": {"Cr": 0.112, "Pt3": 0.002, "Pt4": 0.035}, "spins along [110]": {"Cr": 0.113, "Pt3": 0.007, "Pt4": 0.035}}}, "ground_state": {"method": "r²SCAN", "program": "dft", "energy_above_hull_meV_per_atom": 17, "magnetic_order": "antiferromagnetic"}, "notes_on_the_results": {"notes": ["Spin–orbit coupling is added to the collinear state by second variation. In r²SCAN the spin moments within atomic spheres are Cr ±3.14, Pt3 ±0.03, Pt4 ±0.03 μB.", "The easy axis is c. Spins at right angles to it, along [110], cost 1.20 meV per magnetic atom more, so K = 1.08 MJ/m³, to within about 0.13 from the k-points and how they are summed.", "In meV per magnetic atom, the energy along [110] less that along c is made of +1.14 from spin–orbit coupling in second variation with smearing, +0.12 from removing the smearing and −0.06 from the dipolar fields between the atoms (without a sample's shape). Half the change in each element's spin–orbit energy is Cr +0.03, Pt +1.42, Al +0.00. That splits what two elements cause together equally between them, and would add up to the first part if second order were exact.", "Orbital moments are means over a site's atoms, projected on orthogonalised (Löwdin) atomic orbitals, in second variation, and positive where parallel to the atom's spin.", "The dipolar part is summed over the spin density of the run without spin–orbit coupling. It leaves out each atom's field on itself, taking an atom to be all the points that lie nearest to it.", "In its projected form, r²SCAN sees the spin density only along the direction that is being tested, so a tilt of the spins away from that direction has no exchange field.", "The finest k-mesh has 2,700 points. The directions' energies are summed on it by tetrahedra, which have no smearing but converge more slowly with the k-mesh. The density, the spin and orbital moments and the elements' shares have a Gaussian smearing of 0.1 eV. The PAW data and the cutoff, of 627 eV, are the defaults of the DFT code."]}, "run_times": {"this_property": ["r²SCAN single point (24 atoms, 100 k-points, spin-polarised): 99 s on 8 vCPUs (Intel Xeon).", "NumPy and SciPy, dipolar sum over the spin density: 30 s on 8 vCPUs (Intel Xeon).", "r²SCAN single point with force-theorem magnetic anisotropy, continued from the converged state, 3 runs (24 atoms, 100 k-points, spin-polarised): from 5.0 min to 25 min (2,700-point k-mesh for the non-self-consistent bands) on 8 vCPUs (Intel Xeon), summing to 42 min.", "Together these used 5.9 vCPU-hours."]}}